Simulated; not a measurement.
{"material": "amorphous Hf₇₄Y₁₅Ti₁₁ oxide", "nominal_atomic_percent": {"Hf": 25.3, "O": 65.81, "Ti": 3.76, "Y": 5.13}, "how_its_cells_were_made": "The learned potential PET-MAD-S 1.6 cooled 6 melts of about 100 atoms (starting temperature 4100 to 4500 K) at 90 to 290 K/ps, with its pressure corrected to DFT's, to 45% of their starting temperature, and then to 300 K in a few ps. VASP, in r²SCAN+rVV10 without spin, then relaxed each glass's atoms and volume at 0 K. Springs kept the hot anions from pairing. So fast a quench leaves more disorder than a real glass has, and the composition may really crystallise or unmix.", "cell": "Number 6 of 6. One cell's values scatter about the glass's.", "atoms_in_the_cell": {"Hf": 26, "O": 66, "Ti": 4, "Y": 4}, "structure": {"method": "A learned potential's quench, last relaxed in r²SCAN+rVV10 by our DFT code.", "cubic_cell_side_angstrom": 10.759, "positions_angstrom": {"Hf": [[5.12, 0.2, 6.44], [1.29, 3.61, 3.98], [3.2, 3.11, 7.52], [3.69, 8.09, 7.24], [2.04, 9.54, 1.32], [0.35, 4.52, 7.28], [1.67, 10.57, 8.27], [8.29, 8.04, 2.85], [5.61, 3.74, 10.66], [6.69, 9.59, 0.51], [0.34, 1.56, 1.83], [4.98, 2.95, 4.63], [8.59, 3.9, 2.22], [5.67, 5.28, 7.78], [4.33, 0.56, 9.87], [3.86, 6.11, 4.97], [9.86, 9.42, 10.48], [8.46, 4.96, 9.2], [1.2, 7.15, 9.69], [8.12, 2.72, 6.19], [5.96, 5.94, 2.39], [8.9, 1.68, 9.58], [4.24, 1.13, 2.18], [0.47, 3.98, 10.4], [4.93, 8.96, 3.53], [6.87, 8.25, 6.07]], "O": [[10.62, 6.3, 6.44], [4.15, 7.04, 2.95], [9.77, 3.44, 8.65], [1.66, 3.79, 8.67], [0.62, 1.73, 3.86], [9.34, 4.58, 0.38], [1.76, 3.65, 6.03], [8.18, 10.66, 10.36], [2.27, 5.39, 3.91], [1.24, 3.47, 1.63], [10.6, 2.05, 10.65], [8.61, 7.57, 5.33], [4.5, 6.82, 8.78], [6.41, 9.91, 5.06], [3.01, 7.69, 0.41], [7.42, 2.95, 10.0], [7.38, 4.19, 7.44], [5.49, 9.1, 7.33], [6.55, 5.41, 9.7], [1.49, 9.38, 3.48], [10.43, 10.74, 8.9], [4.61, 5.43, 0.77], [0.72, 0.7, 6.68], [5.65, 6.62, 6.28], [3.13, 10.13, 6.8], [9.01, 1.93, 2.19], [8.43, 9.31, 7.15], [3.95, 8.19, 5.17], [9.29, 9.69, 3.57], [10.26, 8.15, 8.92], [9.85, 3.75, 5.98], [6.48, 7.57, 3.86], [4.04, 9.74, 1.88], [4.22, 0.05, 4.17], [2.23, 0.75, 1.98], [2.83, 6.36, 6.68], [8.5, 1.31, 7.69], [6.81, 9.72, 2.52], [3.77, 1.8, 6.04], [7.82, 3.59, 4.32], [5.11, 4.83, 3.84], [6.09, 7.58, 1.03], [0.59, 8.15, 0.5], [5.7, 0.55, 0.68], [2.1, 8.48, 8.46], [10.22, 7.27, 3.38], [5.83, 1.93, 3.09], [10.72, 9.09, 6.11], [10.3, 4.39, 3.31], [8.52, 8.44, 0.88], [1.74, 5.51, 10.69], [2.82, 1.42, 8.6], [2.52, 10.34, 10.25], [3.25, 2.63, 3.58], [4.6, 3.86, 8.81], [0.1, 10.44, 1.12], [6.36, 1.76, 5.69], [8.03, 5.95, 2.75], [8.18, 6.65, 7.9], [4.16, 2.33, 0.36], [9.04, 0.96, 5.37], [5.4, 0.89, 8.3], [5.1, 9.2, 10.03], [4.54, 4.28, 6.27], [6.66, 4.14, 1.61], [10.59, 5.66, 9.07]], "Ti": [[9.57, 7.7, 7.21], [10.71, 8.76, 4.26], [9.67, 0.03, 6.8], [4.69, 7.41, 10.51]], "Y": [[2.7, 5.74, 1.78], [2.16, 0.48, 4.86], [7.67, 0.73, 3.66], [9.19, 5.54, 4.78]]}}, "density": {"method": "The volume that VASP's r²SCAN+rVV10 gave after the learned potential's quench.", "known_error": "It was 4% from the measured density (root mean square) in 45 oxide glasses and dense films.", "g_per_cm3": 8.33}, "thermal_conductivity": {"method": "Calculated by the harmonic theory of Allen and Feldman, in r²SCAN+rVV10 without spin, by our plane-wave PAW DFT code. That relaxed the cell's atoms again at its volume, to 0.003 eV/Å, and found its force constants by perturbation theory, at 500 eV and Γ. They were interpolated to 4×4×4 wavevectors, with the long-ranged forces of the Born charges. A mode's diffusivity sums its couplings to the others by the heat flux, and we gave that sum's delta function a Gaussian's standard deviation of 1.1 meV, which is four spacings of the lower half of the modes. The modes have Bose–Einstein statistics, and the structure is frozen at every temperature. Anharmonicity, the long free paths of sound waves, any electrons' heat and a film's interfaces are left out.", "known_error": "It usually reads low, and it failed its check on films. For about 55 bulk oxide glasses at room temperature, it gave a median 0.8 of the measured value, and 0.65 to 1.1 for eight in ten. About a quarter of those were measured as diffusivities, which we multiplied by our own heat capacities. For 19 oxide and nitride films the median was 0.8 too, but that range was 0.5 to 1.6, and it predicted the changes between one laboratory's films no better than assuming none. In–Zn and In–Ga–Zn oxides read 0.45 to 0.75, and no oxide of Hf or Zr could be checked. Other temperatures are nearly unchecked, and the cold values can be much lower still, as Si₃N₄'s was at 100 K.", "cautions": ["Some of these results are doubtful; see the notes after them."], "at_300_k_w_per_m_k": 0.809, "along_x_y_and_z_at_300_k_w_per_m_k": [0.758, 0.84, 0.83], "by_temperature_w_per_m_k": {"100 K": 0.389, "150 K": 0.543, "200 K": 0.661, "250 K": 0.747, "300 K": 0.809, "400 K": 0.888, "500 K": 0.931, "600 K": 0.957}, "notes_on_the_results": {"cautions": ["In this cell, the Bragg reflections are near or over our limit for a glass, so there may be some crystalline order."]}}, "dielectric_response": {"method": "Perturbation theory in r²SCAN+rVV10 by our DFT code, on a shifted 2×2×2 mesh, with the ions' part from the harmonic modes at Γ. One soft mode can dominate that part in a cell.", "known_error": "These weren't themselves checked against measurements. In 356 oxide cells both constants were a median 2% above those of a method in VASP, whose static constant erred by about 25% against measured oxides. That one was 1.6 to 1.8 times too high for five of nine films with much La or Zr, and only 0.4 to 0.6 of the four highest measured constants, those of Nb₂O₅, SrTa₂O₆, LaLuO₃ and a bismuth borate.", "electronic_dielectric_constant": 4.38, "static_dielectric_constant": 20.0, "mean_born_charges_e": {"Hf": 5.0, "O": -2.48, "Ti": 4.53, "Y": 3.98}}, "notes_on_the_results": {"remarks": ["3 of the 6 melts showed Bragg peaks at first, and ended amorphous only when cooled again, faster."]}, "run_times": ["r²SCAN+rVV10 relaxation, perturbation theory with a field and Allen–Feldman sums in our DFT code (100 atoms): 918 s on 16 vCPUs (AMD EPYC)."]}